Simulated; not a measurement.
{"formula": "CaEuPd4Tl2", "space_group": "P-6m2", "property": "optical response and colour of a metal", "method": {"name": "r²SCAN", "program": "dft", "known_error": "In our tests on 21 metals, its reflectance near 633 nm missed the measured one by 4 percentage points in the median, but by 19 to 28 in copper, TiN and AuAl₂, and in an earlier test by 38 in VN."}, "notes": ["The spectrum is that of independent particles, without local fields or spin–orbit coupling. The free electrons' damping isn't calculated, but taken as 0.1 eV. The transitions between bands are smeared by 0.1 eV, and their lifetimes, which would smooth peaks and dips, are left out.", "A reflectance is a flat surface's at normal incidence, and the colour is that of its mirror reflection in daylight. They and ε are means over polarisations. The film is free-standing and has that mean ε, and the sunlight is AM1.5G. The sphere is far smaller than the wavelength, and a value for a range is a mean over photon energy.", "These are the figures of the magnetic order that is given, and can change much with that order. The plasma energy and colour can be far off if the moments are false. r²SCAN misplaces the f levels of Eu, so the transitions from or to them are unreliable.", "The lowest plasmon is taken as the first energy at which ε₁ rises through zero with an ε₂ under 2, or under 5 if that zero is sharp. The strongest peak of energy loss can lie far higher. Over 8 eV ε₁ often grazes zero, so the plasmon can be many eV wide, and another zero could have counted. Its energy hasn't been tested against measurement.", "The remaining notes are on the crystal's structure and ground state.", "r²SCAN puts Eu's filled 4f levels too high, which narrows the gap of a compound of divalent Eu or closes it, and its volume can be 5% too small. It also binds trivalent Eu too weakly, by about 0.6 eV for each Eu atom beyond its usual error, in our test against measurement.", "r²SCAN can choose the wrong magnetic order in a metal."], "caution": "The crystal's structure or ground state is in some doubt; see the notes after the results.", "structure": {"cell": {"a": 4.682, "c": 9.033}, "sites": [["Ca", "1a", 0, 0, 0], ["Eu", "1d", "1/3", "2/3", 0.5], ["Pd", "2g", 0, 0, 0.33], ["Pd", "2h", "1/3", "2/3", 0.1626], ["Tl", "2i", "2/3", "1/3", 0.2448]], "relaxed_in": "r²SCAN", "starting_structure": "a calculated one from the Open Quantum Materials Database"}, "values": {"unscreened_plasma_energy_of_free_electrons_eV": 4.46, "least_unscreened_plasma_energy_over_polarisations_eV": 3.1, "polarisation_of_plasmon_and_onset": "across c", "lowest_plasmon_eV": 10.26, "interband_onset_eV": null, "reflectance_percent": {"450 nm": 47, "550 nm": 53, "633 nm": 58, "650 nm": 61}, "permittivity_at_633_nm": {"ε1": -5.9, "ε2": 9.7}, "interband_ε2": {"0.5 eV": 106, "0.75 eV": 56, "1 eV": 29, "1.25 eV": 16, "1.5 eV": 11, "2 eV": 9.4, "3 eV": 7.2, "5 eV": 4.9}, "plasmonic_quality_−ε1/ε2_at_633_nm": 0.61, "colour_CIELAB": {"L*": 78, "a*": 3, "b*": 6, "C*": 7}, "sunlight_absorbed_by_an_opaque_piece_percent": 35, "daylight_through_a_10_nm_film_percent": 41, "width_of_hyperbolic_range_eV": 0.0, "absorption_of_a_small_sphere_in_water_um2_per_um3": {"400 to 700 nm": 28, "700 to 1350 nm": 5.4}, "mean_interband_ε2_from_800_to_2500_nm": 37}, "ground_state": {"method": "r²SCAN", "program": "dft", "energy_above_hull_meV_per_atom": 12, "magnetic_order": "ferromagnetic", "kind_of_order_is_decided_in_this_method": false}, "notes_on_the_results": {"notes": ["The free electrons' plasma energy is 4.46 eV (5.0 across c and 3.1 along c). The plasmon is given for light polarised across c, where the crystal conducts best. That polarisation's ε₁ first rises through zero at 7.05 eV, but with an ε₂ of 3.3 that is too damped to count as a plasmon. With such a loss a zero counts only if its width is under a fifth of its energy, and this one's width is more than that energy. The lowest zero that is sharp, or has little loss, is the plasmon at 10.26 eV.", "For light polarised across c, the ε₂ of the transitions between bands is already over 1 at 0.3 eV, the lowest energy that is looked at, so no onset is given. A clear window, in which it stays under 1 just above the plasmon, is looked for only where the plasmon lies under 5 eV.", "At 633 nm, depending on the polarisation, it reflects 59% across c and 57% along c, a contrast of 2 points.", "The absorption of a small sphere of it in water has no strong, clear peak between 0.5 and 5 eV, but rises to 77 μm² per μm³ by 5 eV. The sphere's plasmon needs ε₁ near −3.5 and a small ε₂.", "From 3.57 eV to 7.05 eV, ε₁ is negative for one polarisation and positive for another, and that is the widest of several such stretches. But to count as hyperbolic it has to be larger in size than ε₂ in both, and no such range is 0.05 eV wide. Within that stretch it comes nearest at 4.52 eV, where ε is −1.3 + 5.2i across c and 1.3 + 5.2i along c.", "The remaining notes are on the crystal's structure and ground state.", "The magnetic order is undecided, since the lowest states are too close to rank with confidence.", "Spin–orbit coupling takes the ground state's density of states at the Fermi level from 0.54 to 0.68 per eV per atom."]}, "run_times": {"this_property": ["r²SCAN single point with independent-particle optics (8 atoms, 726 k-points, 154 bands, k·p interpolation between the k-points, spin-polarised): 3.0 min on 4 vCPUs (AMD EPYC)."]}}